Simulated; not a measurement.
{"formula": "Pd9Cu2Ag", "space_group": "P4/mmm", "property": "magnetocrystalline anisotropy and orbital moments", "method": {"name": "r²SCAN with spin–orbit coupling, in the projected form, by second variation, summed by tetrahedra, without the spins' canting", "program": "dft", "known_error": "On 20 ferromagnetic metals in our tests, given their measured structures and orders, it had the measured easy direction for 16 and the anisotropy constant within a factor of two for 10, but another order can reverse its sign. r²SCAN has no unique form for spins that can tilt. On 60 random magnets with small cells, in the DFT code but with smearing, older PAW data and coarser k-meshes, the spin–orbit part in its multicollinear form, which we trust less, differed from the projected form's by a median of 21%, and had the other sign for 6."}, "notes": ["The anisotropy is for 0 K, and includes the dipolar energy. We haven't tested the orbital moments against measurements.", "An element's sites are numbered as they come in the structure."], "caution": "Some of these results are doubtful; see the notes after them.", "structure": {"cell": {"a": 3.884, "c": 11.591}, "sites": [["Pd", "1a", 0, 0, 0], ["Pd", "2e", 0, 0.5, 0.5], ["Pd", "2g", 0, 0, 0.3378], ["Pd", "4i", 0, 0.5, 0.1753], ["Cu", "2h", 0.5, 0.5, 0.3372], ["Ag", "1c", 0.5, 0.5, 0]], "relaxed_in": "r²SCAN", "starting_structure": "a calculated one from the Alexandria database"}, "values": {"anisotropy_constant_MJ_per_m3": -0.029, "anisotropy_energy_meV_per_magnetic_atom": -0.0035, "easy_plane_at_right_angles_to": "c", "direction_is_clear_of_the_k_point_error": false, "spin_magnetisation_T": 0.08, "orbital_moments_μB": {"spins along c": {"Pd1": 0.011, "Pd2": 0.015, "Pd3": 0.013, "Pd4": 0.012}, "spins along a": {"Pd1": 0.012, "Pd2": 0.014, "Pd3": 0.013, "Pd4": 0.012}}}, "ground_state": {"method": "r²SCAN", "program": "dft", "energy_above_hull_meV_per_atom": 7, "magnetic_order": "ferromagnetic", "kind_of_order_is_decided_in_this_method": false}, "notes_on_the_results": {"notes": ["Spin–orbit coupling is added to the collinear state by second variation. In r²SCAN the spin moments within atomic spheres are Pd1 0.11, Pd2 0.15, Pd3 0.13, Pd4 0.12 μB.", "The spins come out lying in the plane at right angles to c. Along c they cost 0.0035 meV per magnetic atom more, so K = −0.029 MJ/m³, to within about 0.079 from the k-points and how they are summed. K is too near its error, so which direction is easier isn't settled.", "In meV per magnetic atom, the energy along a less that along c is made of +0.0013 from spin–orbit coupling in second variation with smearing, −0.0048 from removing the smearing and +0.0000 from the dipolar fields between the atoms (without a sample's shape). Half the change in each element's spin–orbit energy is Pd +0.0015, Cu −0.0001, Ag +0.0000. That splits what two elements cause together equally between them, and would add up to the first part if second order were exact. The shares leave out what removing the smearing adds, so they are at best a rough guide to which element causes the anisotropy.", "Orbital moments are means over a site's atoms, projected on orthogonalised (Löwdin) atomic orbitals, in second variation, and positive where parallel to the atom's spin.", "The anisotropy field 2|K|/M would be 0.96 T, but no field, magnetic hardness or energy product is given as a value, since K's sign isn't settled.", "The dipolar part is summed over the spin density of the run without spin–orbit coupling. It leaves out each atom's field on itself, taking an atom to be all the points that lie nearest to it.", "In its projected form, r²SCAN sees the spin density only along the direction that is being tested, so a tilt of the spins away from that direction has no exchange field. Symmetry lets the spins cant when they lie along some of these directions. The projected form leaves out the energy of that canting, which can exceed the whole anisotropy, and reverse its sign.", "The finest k-mesh has 2,304 points. The directions' energies are summed on it by tetrahedra, which have no smearing but converge more slowly with the k-mesh. The density, the spin and orbital moments and the elements' shares have a Gaussian smearing of 0.1 eV. The PAW data and the cutoff, of 495 eV, are the defaults of the DFT code.", "The remaining notes are on the crystal's structure and ground state.", "DFT often gives a metal weak moments that the real one lacks, so this one's may not be real."]}, "run_times": {"this_property": ["r²SCAN single point (12 atoms, 288 k-points, spin-polarised): 29 s on 8 vCPUs (Intel Xeon).", "NumPy and SciPy, dipolar sum over the spin density: 7 s on 8 vCPUs (Intel Xeon).", "r²SCAN single point with force-theorem magnetic anisotropy, continued from the converged state (12 atoms, 288 k-points, 2,304-point k-mesh for the non-self-consistent bands, spin-polarised): 3.9 min on 8 vCPUs (Intel Xeon).", "Together these used 36 vCPU-minutes."]}}